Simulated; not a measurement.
{"formula": "Sc3ZrRu4", "space_group": "R-3m", "property": "Bader charges", "method": {"name": "r²SCAN, with Bader's analysis of the density", "program": "our DFT code", "known_error": "In our tests on over 100 crystals, our DFT code's and VASP's mean charges of an element differed by 0.01 e in the median, and by about 0.3 e at most, in perchlorates, where our DFT code's match a calculation with all the electrons."}, "notes": ["Sites are numbered by element in the order of the structure's list, and are given only where an element's atoms differ by 0.05 e or more.", "A Bader charge is not an oxidation state: in a salt it's usually smaller, and in an alloy it also counts how the atoms share the space.", "Our own script averages the atoms' charges, and gives any maximum of the density on a bond between two like atoms of a non-metal or metalloid to those atoms.", "Electrons between the atoms, as in an electride, count as an atom's unless the density has a maximum there."], "structure": {"cell": {"a": 4.54, "c": 22.196}, "sites": [["Sc", "3a", 0, 0, 0], ["Sc", "6c", 0, 0, 0.2518], ["Zr", "3b", 0, 0, 0.5], ["Ru", "6c", 0, 0, 0.1259], ["Ru", "6c", 0, 0, 0.376]], "relaxed_in": "r²SCAN", "starting_structure": "a calculated one from the Alexandria database"}, "values": {"mean_charges_e": {"Sc": 1.5, "Zr": 1.48, "Ru": -1.49}, "charges_of_unlike_sites_e": {"Ru1": -1.45, "Ru2": -1.53}, "mean_basin_volumes_Å3": {"Sc": 10.0, "Zr": 13.1, "Ru": 22.2}}, "ground_state": {"method": "r²SCAN", "program": "our DFT code", "energy_above_hull_meV_per_atom": 0, "magnetic_order": "none"}, "repeats": [{"of": "Bader's analysis", "report": ["The program critic2 divided VASP's r²SCAN density of our DFT code's structure among the atoms by Bader's method.", "Bader charges, in e, as each element's mean: Sc +1.47, Zr +1.45 and Ru −1.46.", "Where an element's atoms differ, their charges by site are: Ru1 −1.43 and Ru2 −1.50."]}], "run_times": {"this_property": ["Our DFT code, r²SCAN single point with Bader charges (8 atoms, 864 k-points): 25 s on 4 vCPUs (AMD EPYC)."]}}